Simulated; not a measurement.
{"formula": "SrZnIn2", "space_group": "Cmcm", "property": "electric field gradients and quadrupole couplings", "method": {"name": "r²SCAN", "program": "dft", "known_error": "In our tests on 74 crystals, 83 quadrupole couplings of various elements lay typically 10% from the measured ones, and within 25% four times in five, though small ones can be far off."}, "notes": ["The gradients are for atoms at rest. Vzz is the tensor's principal value of largest size. A coupling is the size of eQVzz/h, for the isotope's tabulated quadrupole moment Q (Stone, IAEA, INDC(NDS)-0833, 2021).", "Spin–orbit coupling is left out, which can move the gradients at and beside In. In our tests it moved some heavy elements' by next to nothing, and Bi's in Bi₂Se₃ by over half."], "caution": "Some of these results are doubtful; see the notes after them.", "structure": {"cell": {"a": 4.511, "b": 12.027, "c": 7.662}, "sites": [["Sr", "4c", 0, 0.0613, 0.25], ["Zn", "4c", 0, 0.7825, 0.25], ["In", "8f", 0, 0.3523, 0.0533]], "relaxed_in": "r²SCAN", "starting_structure": "a calculated one from the Alexandria database"}, "values": {"sites": {"Sr": {"Vzz_1e21_V_per_m2": 1.85, "asymmetry": 0.6, "isotope": "87Sr", "quadrupole_coupling_size_MHz": 13.7, "highest_NQR_line_MHz": 2.21}, "Zn": {"Vzz_1e21_V_per_m2": -1.19, "asymmetry": 0.58, "isotope": "67Zn", "quadrupole_coupling_size_MHz": 3.52, "highest_NQR_line_MHz": 0.997}, "In": {"Vzz_1e21_V_per_m2": 7.69, "asymmetry": 0.21, "Vzz_axis": "at 51° to its shortest bond (to Zn)", "isotope": "115In", "quadrupole_coupling_size_MHz": 143, "highest_NQR_line_MHz": 23.8}}}, "ground_state": {"method": "r²SCAN", "program": "dft", "energy_above_hull_meV_per_atom": 91, "magnetic_order": "none"}, "notes_on_the_results": {"notes": ["By Löwdin's projections, In's p orbital along the axis of Vzz holds 0.70 electrons, and the two across it 0.84 each on average. These counts move charge from anions to cations, so they compare only between sites with like neighbours, and to about 0.03 electron. In our tests an imbalance of under 0.2 electron followed the gradient poorly.", "At Sr and Zn, a coarser mesh of k-points may change the gradient by up to a quarter, or by 0.04 × 10²¹ V/m² where it is small."]}, "run_times": {"this_property": ["r²SCAN single point with electric field gradients, 2 runs (8 atoms): 10 s (960 k-points) and 24 s (1,944 k-points) on 16 vCPUs.", "r²SCAN single point (8 atoms, 540 k-points): 44 s on 4 vCPUs (Intel Xeon).", "Together these used 12 vCPU-minutes."]}}